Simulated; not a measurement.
{"material": "amorphous Sc₀.₆Zr₀.₄O₁.₇ on GaN", "family": "amorphous insulators on GaN and silicon carbide", "design": {"channel": "GaN", "host": "Sc", "guest": "Zr", "share": 0.4, "nitrogen": 0}, "what": "band alignment of amorphous Sc₀.₆Zr₀.₄O₁.₇ on GaN(0001)", "method": "The line-up is the mean of 10 stacks in r²SCAN, and the insulator's edges are the median of 6 vibrating cells in dielectric-dependent PBE0. All were quenched with the learned potential PET-MAD. The channel's edges are HSE06's, with spin–orbit coupling. The code is our DFT code, but for the channel's lattice and spin–orbit shift and the permittivity, which are VASP's. The interfaces are abrupt, with no interlayer. A stack has a gap if r²SCAN gives it over 0.3 eV at its one k-point. The others are averaged in, and the barriers are unsound if they are the majority. The optical permittivity is from r²SCAN in VASP.", "check_against_measurements": {"summary": "Barriers for holes were compared with 18 photoemission values from three groups, mostly of simple oxides on GaN. A change of insulator within one group's values was 0.63 eV off, against 1.03 eV for predicting no change, but among the metal oxides alone it was hardly better than predicting no change. Barriers for electrons failed the same check (1.6 eV off, no better than no change), and oxynitrides, the interface's own dipole and the other properties are unchecked.", "properties": {"barrier for holes": {"bar": "missed, with an error in a change of 0.63 eV, where 0.5 was allowed and predicting no change gives 1.03", "least_change_taken_as_resolved": "0.65 eV"}}, "failed": {"barrier for electrons": "an error in a change of 1.63 eV, against a bar of 0.50 and 1.60 for predicting no change"}}, "known_limit": "Against 12 measured cases on GaN and SiC, ten of this method's conduction edges were within about 0.8 eV, as often high as low. MgO's was about 3 eV too low, and that of an oxide of Al and Ti 1.5 eV too high. So a change in the barrier for electrons between insulators was no better than predicting none.", "caveats": ["By our own rule, a cell is partly crystallised if its cations' strongest Bragg peak is over half a perfect crystal's. Glassy ones have 0.15 to 0.4 of it, and some lie between.", "The hybrid's gaps of these glasses can miss those of real films by about 2 eV either way. Silica's is 9.9 eV against a measured 8.9 (Afanas'ev and Stesmans, 2000), and MgO's barriers on GaN are 2.3 eV for holes and 0.1 for electrons, against a measured 1.2 and 2.8 (Supardan and colleagues, 2019)."], "percent_of_stacks_with_a_gap": 100.0, "channel_gap_ev": 3.154, "values": {"electron_barrier_ev": 1.261, "hole_barrier_ev": 1.22, "insulator_gap_ev": 5.635, "density_g_cm3": 4.376, "optical_permittivity": 4.329}, "standard_errors_of_sampling": {"electron_barrier_ev": 0.101, "hole_barrier_ev": 0.063, "insulator_gap_ev": 0.097, "density_g_cm3": 0.046, "optical_permittivity": 0.037}, "partly_crystallised_but_counted_with_the_rest": {"stacks": "0 of 10", "cells_of_the_glass": "0 of 6"}, "definitions": "The barrier for holes is the channel's valence edge less the insulator's, and that for electrons is the insulator's conduction edge less the channel's. By our own rule, the glass's valence edge passes over one filled level for every 20 anions, which in oxides usually puts it 0.2 to 0.7 eV under the highest, and with nitrogen can put it further. Its conduction edge passes over up to as many empty levels that are spread over fewer than ten atoms.", "run_times": ["r²SCAN and HSE06 on the channel's crystal in our DFT code (4 atoms): 11 s on 16 vCPUs (Intel Xeon).", "melt, quench and vibrations of the glass with PET-MAD, 6 runs (108 atoms): 1,836 to 2,384 s each on 4 vCPUs (AMD EPYC).", "r²SCAN relaxation of the glass in our DFT code, 6 runs (108 atoms): 117 to 609 s each on 16 vCPUs (AMD EPYC, Intel Xeon).", "levels of the glass in our DFT code, once with HSE06 and twice with dielectric-dependent PBE0, 6 runs (108 atoms): 247 to 283 s each on 16 vCPUs (AMD EPYC).", "melt and quench of the insulator on the channel with PET-MAD, 10 runs (285 atoms): 759 to 3,774 s each on 16 vCPUs (AMD EPYC, Intel Xeon).", "r²SCAN relaxation of the stack in our DFT code, 10 runs (375 atoms): 328 to 643 s each on 16 vCPUs (AMD EPYC, Intel Xeon)."]}